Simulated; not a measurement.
{"property": "binding of a point defect to a dislocation", "host": "AlN", "host_structure": "wurtzite", "dislocation": "threading mixed (a+c) dislocation", "burgers_vector": "1/3⟨11-23⟩, 5.87 Å long", "line": "[0001]", "glide_plane": "{1-100}", "form": "a bonding that the learned potential proposed, split or spread over 8 Å", "defect": "P in place of N", "series": ["Substitutes for N, and its vacancy, at the threading mixed (a+c) dislocation in AlN, by defect", "P in place of N at the dislocations of AlN, by dislocation"], "definition": "The defect's energy in the perfect crystal less that at its best place found at the core, each over the same cell without it, so that a positive value means attraction. The defect is defined by the atoms added and removed, and may take any shape. The main value has the Fermi level at the middle of each method's own gap, and on each side the charge that HSE06 makes stable there, among those found. The cores' own bands keep their filling.", "cell": "A periodic cell of 672 atoms, 10.0 Å long along the line, has two straight dislocations of opposite sign. Each lies 17 Å from the nearest other, and the cell was strained to cancel its mean stress, except along the line. One dislocation takes the defect.", "method": "Plane-wave PAW DFT in our DFT code, at 0 K, with no vibrations or spin–orbit coupling. Every run has a cutoff of 330 eV (the middle of its fade, and below the program's default for many elements) and Gaussian smearing of 0.01 eV. r²SCAN relaxed the structures, at its own lattice. The values in HSE06 and a dielectric-dependent r²SCAN hybrid (23.6% exact exchange, which is 1/ε∞ in r²SCAN) are single points on those. Each supercell's energy follows our DFT code's search for lower electronic states, magnetic ones included. The reference is a perfect supercell of 672 atoms with the same length along the line. Forces are under 0.02 eV/Å, at the k-point (¼, ¼, ¼). Charged cells have Kumagai and Oba's correction, with r²SCAN's static permittivity (a mean of 8.2), and the two cells are aligned by the potential at the atoms farthest from the cores. A charge counts only where our own test finds its carriers bound to the defect, and not spread through the cell or along a core. A carrier that only a hybrid's own relaxation would trap is missed.", "search": "At the core the learned potential PET-MAD made 65 relaxations, from unlike sites and from random leaps. At each charge of the main search another learned potential relaxed 45 starts. DFT relaxed 18 structures: the lowest of those and some sites picked for their strain or bonding, and at other charges its own lowest and some with a bond opened. The perfect crystal was searched likewise, with 10 in DFT, some from forms that were found in another supercell.", "known_errors": "This kind of calculation missed its small check against measurements. In Si, r²SCAN binds neutral O 44% and neutral B 90% more strongly than measured, and neutral Au 53% more weakly, though measurements average over sites. A weaker check of sites, mostly against images of nitride alloys, passed with 9 of 10: in eight cases in GaN, AlN and diamond (four from one experiment) r²SCAN puts the solute on the observed side of the core, as its size alone would, and in GaN it picks the dislocation that gathers more Al, but not the one that gathers more Mg. Binding energies in other hosts, and the charge levels, are unchecked. In 15 repeats, a cell with 1.8 times the atoms changed r²SCAN's binding by 0.025 eV (3%) on average, and by up to 0.08 eV (20%) for a charged dopant in GaAs. In 5, a longer line changed it by 0.016 eV (1%) on average. In 29 random cases, two searches from different seeds, one twice as wide and neither with exchanges of atoms, gave main values within 0.05 eV in 25. For a vacancy and an interstitial in SiC they differed by 0.6 and 0.7 eV (19 and 66%). In 6 cases the energy at some charge differed by over 0.1 eV, so the other charges and the levels are less sure. On 67 bindings in 14 semiconductors, r²SCAN in VASP differed by 0.024 eV (2%) on average, and at most by 0.18 eV (43%), for Cu in InP. That leaves out five in which VASP ended in another spin state, and those in which it gave no value. In 58 tests of r²SCAN, PBEsol and RPBE on small cells, these settings gave forces within 0.5% of those at 600 eV with the default cores.", "charge": {"at_the_core": 0, "in_the_perfect_crystal": 0}, "binding_energy_eV": {"r²SCAN": 2.81, "HSE06": 2.79, "dielectric-dependent r²SCAN hybrid": 2.94}, "by_charge": {"+3": {"r²SCAN at the core": "not calculated", "r²SCAN in the perfect crystal": "leaves holes in a band"}, "+2": {"r²SCAN at the core": "1 N + 1 Al at 1.86–2.28 Å, 0.0 μB", "r²SCAN in the perfect crystal": "1 N + 3 Al at 1.92–2.33 Å, 0.0 μB, and metastable, as freeing carriers to a band gains 0.19 eV"}, "+1": {"r²SCAN at the core": "4 Al + 2 N at 2.33–2.81 Å, 1.0 μB", "r²SCAN in the perfect crystal": "4 Al at 2.22–2.39 Å, 1.0 μB", "binding_eV": {"r²SCAN": 4.27, "HSE06": 4.28}}, "0": {"r²SCAN at the core": "4 Al + 1 N at 2.29–2.85 Å, 0.0 μB", "r²SCAN in the perfect crystal": "4 Al at 2.19–2.22 Å, 0.0 μB", "binding_eV": {"r²SCAN": 2.81, "HSE06": 2.79}}, "−1": {"r²SCAN at the core": "4 Al + 1 N at 2.29–2.83 Å, 1.0 μB", "r²SCAN in the perfect crystal": "not calculated"}, "−2": {"r²SCAN at the core": "3 Al at 2.30–2.43 Å, 0.0 μB", "r²SCAN in the perfect crystal": "leaves electrons in a band"}}, "charge_levels": {"about": "Transitions between the charges that count, in eV above the perfect crystal's valence edge, so with no shallow, hydrogen-like ones. HSE06 has only the charges that r²SCAN makes stable, or nearly so, in or near its gap, at the core or in the crystal. The core's are given only within the window in which the clean core stays neutral, as judged by the clean array's bands and by opening or forming a bond to trap two carriers, with like trials of one. Here it's narrowed by a deeper trap, which separate runs found by relaxing a guest's charged form without the guest.", "r²SCAN": {"crystal's_gap": 4.91, "in_the_perfect_crystal": {"+1/0": 0.46}, "window": [0.9, 3.23], "at_the_core": {"+2/0": 1.96, "0/−1": 2.61, "−1/−2": 2.91}, "binding_eV_with_the_Fermi_level_at_the_window's_ends": [4.93, 3.75]}, "HSE06": {"crystal's_gap": 5.59, "in_the_perfect_crystal": {"+2/+1": 0.59, "+1/0": 0.91}, "window": [1.35, 3.78], "at_the_core": {"+2/0": 2.55, "0/−1": 3.21, "−1/−2": 3.42}, "binding_eV_with_the_Fermi_level_at_the_window's_ends": [5.2, 3.72]}}, "by_place": {"about": "r²SCAN's binding at each unlike place that it relaxed, with the charge 0 there and in the perfect crystal.", "columns": ["x from the core's middle (Å)", "y", "the clean site's volume (% over the crystal's)", "nearest atoms", "binding (eV)"], "rows": [[0.0, -3.7, 17.2, "4 Al + 1 N at 2.29–2.85 Å", 2.81], [0.0, -3.7, 17.2, "4 Al + 1 N at 2.28–2.80 Å", 2.81], [-0.5, -3.5, 17.2, "1 N at 1.77 Å"], [9.2, 9.4, 0.0, "4 Al at 2.19–2.22 Å", 0.04, "between the dislocations"], [-1.4, 4.8, -8.1, "4 Al at 2.19–2.25 Å", -0.28]]}, "structures_in_r²SCAN": {"about": "Of the main states. Atoms are given in Å from the guest, with z along the line, and at the core y normal to {1-100}. The crystal's nearest neighbours are 1.89 Å apart. A Löwdin charge depends on its basis, and suits only a comparison of the two places.", "clean_core": {"period_ang": 4.98, "in_4.98_ang_of_line": {"rings_of_3_4_5_or_7_atoms": {"4": 2}, "atoms_without_their_four_usual_neighbours": {"Al bonded to 3 N": 2, "N bonded to 3 Al": 2}}, "shortest_and_longest_bonds_ang": {"Al–N": [1.78, 2.21]}, "least_and_greatest_bond_angle_deg": [82, 145]}, "at_the_core": {"ang_from_the_core's_middle": 3.7, "side": "away from the extra half-plane (stretched)", "clean_site's_Voronoi_volume_percent_over_the_crystal's": 17.2, "clean_site's_neighbours": {"Al": 3}, "electron's_potential_energy_at_the_clean_site_over_the_far_atoms'_eV": -0.14, "nearest_atoms": "4 Al + 1 N at 2.29–2.85 Å", "ang_off_its_site": 0.24, "host_atoms_that_moved_over_0.3_bonds": 0, "Lowdin_charge_e": -0.45, "moment_added_to_the_cell_muB": 0.0, "atoms": ["P 0.00 0.00 0.00", "Al -0.17 -2.22 0.54", "Al -2.15 0.81 -0.02", "Al -0.19 -0.13 -2.31", "Al 1.92 0.82 1.16", "N 1.71 0.72 -2.16", "N -2.07 0.72 1.87", "Al -0.01 -0.23 2.95", "N -0.11 -2.11 2.44", "N 3.28 -0.24 0.43", "N -0.15 -2.03 -2.66", "N 1.47 -3.04 0.08"]}, "in_the_perfect_crystal": {"nearest_atoms": "4 Al at 2.19–2.22 Å", "ang_off_its_site": 0.03, "host_atoms_that_moved_over_0.3_bonds": 0, "Lowdin_charge_e": -0.51, "moment_added_to_the_cell_muB": 0.0, "relaxation_volume_from_the_cell's_pressure_ang3": 15.2, "atoms": ["P 0.00 0.00 0.00", "Al 0.00 -2.07 0.71", "Al -1.79 1.03 0.71", "Al 1.79 1.03 0.71", "Al 0.00 0.00 -2.22", "Al 0.00 0.00 3.04", "N 0.00 -1.85 -2.56", "N 1.60 0.93 -2.56", "N -1.60 0.92 -2.56", "N 0.00 -1.86 2.59", "N 1.61 0.93 2.59", "N -1.61 0.93 2.59", "N 1.59 -2.78 0.02", "N 3.20 0.01 0.02", "N -3.20 0.01 0.02", "N -1.59 -2.78 0.02", "N -1.61 2.76 0.02", "N 1.61 2.76 0.02"]}}, "run_times": ["r²SCAN relaxation of the host alone in the dipole's cell, with a search for lower electronic states, in our DFT code (672 atoms): 486 s on 16 vCPUs (AMD EPYC).", "a search of a defect's sites and shapes, with the learned potential PET-MAD, 2 runs (672 atoms): 290 to 1,279 s each on 16 vCPUs (AMD EPYC).", "r²SCAN relaxation of the defect in the dipole's cell, with a search for lower electronic states, in our DFT code, 18 runs (672 atoms): 24 to 72 s each on one H100.", "relaxations with a learned potential, and not DFT, 10 runs (672 atoms): 4 to 23 s each on one shared H100.", "r²SCAN relaxation of the host after the guest has left, in the dipole's cell, with a search for lower electronic states, in our DFT code, 8 runs (672 atoms): 23 to 29 s each on one H100.", "HSE06 single point of the defect in the dipole's cell, with a search for lower electronic states, in our DFT code, 5 runs (672 atoms): 39 to 42 s each on one H100.", "HSE06 single point of the host alone in the dipole's cell, with a search for lower electronic states, in our DFT code (672 atoms): 36 s on one H200.", "r²SCAN relaxation of carriers that the clean core traps, in the dipole's cell, with a search for lower electronic states, in our DFT code, 10 runs (672 atoms): 602 to 3,922 s each on 16 vCPUs (AMD EPYC, Intel Xeon).", "HSE06 single point of carriers that the clean core traps, in the dipole's cell, with a search for lower electronic states, in our DFT code, 2 runs (672 atoms): 37 to 50 s each on one H200.", "r²SCAN relaxation of the host after the guest has left, in the dipole's cell, with a search for lower electronic states, in our DFT code (672 atoms): 1,086 s on 16 vCPUs (Intel Xeon).", "HSE06 single point of carriers that the clean core traps, in the dipole's cell, with a search for lower electronic states, in our DFT code, 4 runs (672 atoms): 1,436 to 2,015 s each on 32 vCPUs (Intel Xeon).", "dielectric-dependent r²SCAN hybrid single point of the defect in the dipole's cell, with a search for lower electronic states, in our DFT code (672 atoms): 52 s on one H100.", "dielectric-dependent r²SCAN hybrid single point of the host alone in the dipole's cell, with a search for lower electronic states, in our DFT code (672 atoms): 53 s on one H200.", "r²SCAN relaxation of the host alone in the perfect supercell, with a search for lower electronic states, in our DFT code (672 atoms): 371 s on 16 vCPUs (AMD EPYC).", "r²SCAN relaxation of the defect in the perfect supercell, with a search for lower electronic states, in our DFT code, 10 runs (672 atoms): 22 to 391 s each on one H100.", "HSE06 single point of the defect in the perfect supercell, with a search for lower electronic states, in our DFT code, 3 runs (672 atoms): 39 to 44 s each on one H100.", "HSE06 single point of the host alone in the perfect supercell, with a search for lower electronic states, in our DFT code (672 atoms): 45 s on one H200.", "dielectric-dependent r²SCAN hybrid single point of the defect in the perfect supercell, with a search for lower electronic states, in our DFT code (672 atoms): 54 s on one H100.", "dielectric-dependent r²SCAN hybrid single point of the host alone in the perfect supercell, with a search for lower electronic states, in our DFT code (672 atoms): 54 s on one H200."]}